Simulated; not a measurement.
{"formula": "Ta4C3N", "space_group": "Pm-3m", "property": "vacancy", "of": {"defect": "C vacancy", "charge": 0}, "method": {"name": "r²SCAN supercell, relaxed in a fixed cell", "program": "dft", "known_error": "In 25 pure metals the vacancy's energy was 0.3 eV from the measured one on average and up to 1.1 eV off; no alloy or metallic compound was checked, and of magnetic compounds only two oxides, whose O vacancies were 0.3 and 0.9 eV too high."}, "notes": ["It is in a supercell of 72 atoms that repeats every 9.9 Å.", "In the compound the chemical potential of C is at most its element's, and wherever it is lower, the vacancy costs less by as much.", "The values leave out spin–orbit coupling."], "values": {"formation_energy_with_its_atom_put_in_its_element_eV": 0.37, "the_same_with_no_atom_moved_eV": 0.49, "element_as": "graphite (space group P6_3/mmc)", "change_of_net_moment_muB": 0.0}, "structure": {"cell": {"a": 4.445}, "sites": [["Ta", "1a", 0, 0, 0], ["Ta", "3c", 0, 0.5, 0.5], ["C", "3d", 0.5, 0, 0], ["N", "1b", 0.5, 0.5, 0.5]], "relaxed_in": "r²SCAN", "starting_structure": "an ordered model of a disordered alloy, made by putting other elements into a structure from the Materials Project or the Crystallography Open Database and relaxing it with the learned potential PET-OMat"}, "ground_state": {"method": "r²SCAN", "program": "dft", "energy_above_hull_meV_per_atom": 81, "magnetic_order": "none"}, "notes_on_the_results": {"notes": ["Relaxing moves the nearest atoms: 6 Ta by 0.01 Å outwards on average.", "A learned potential (PET-OMat) gave DFT its first guess, and found no other low minimum by pushing the atoms around this vacancy."]}, "run_times": {"this_property": ["The learned potential PET-OMat, relaxations of a supercell with a vacancy (71 atoms, 1 defect position): 31 s on 16 vCPUs (AMD EPYC).", "r²SCAN relaxation in a fixed cell, 2 runs (3×3×3 k-mesh): 41 s (72 atoms, 5 steps) and 61 s (71 atoms, 6 steps) on 16 vCPUs (AMD EPYC).", "r²SCAN single point, 4 runs (71 atoms): from 30 s (3×3×3 k-mesh) to 2.1 min (162 k-points) on 16 vCPUs (AMD EPYC), summing to 4.6 min.", "r²SCAN single point, 2 runs (8 atoms): 9 s (1,458 k-points) and 16 s (243 k-points) on 4 vCPUs (AMD EPYC).", "Together these used 1.8 vCPU-hours.", "Its runs, timed or not, include those on the perfect crystal, but not any shared ones behind its element's energy."]}}